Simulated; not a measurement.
{"formula": "BiSb7Te12", "space_group": "C2/m", "property": "Bader charges", "method": {"name": "r²SCAN+rVV10, with Bader's analysis of the density", "program": "our DFT code", "known_error": "In our tests on over 100 crystals, our DFT code's and VASP's mean charges of an element differed by 0.01 e in the median, and by about 0.3 e at most, in perchlorates, where our DFT code's match a calculation with all the electrons."}, "notes": ["Sites are numbered by element in the order of the structure's list, and are given only where an element's atoms differ by 0.05 e or more.", "A Bader charge is not an oxidation state: in a salt it's usually smaller, and in an alloy it also counts how the atoms share the space.", "Our own script averages the atoms' charges, and gives any maximum of the density on a bond between two like atoms of a non-metal or metalloid to those atoms.", "The values leave out spin–orbit coupling.", "The remaining notes are on the crystal's structure and ground state.", "The ground state's band edges weren't searched for again with spin–orbit coupling, so its gap with that may be too wide. The ground state's two gaps alone don't show whether spin–orbit coupling has inverted the bands.", "Without spin–orbit coupling, the gap in r²SCAN+rVV10 of a compound of Pb, Bi or Po can be far wider than the real one, as it is in PbTe and Bi₂Te₃.", "With spin–orbit coupling a gap in r²SCAN+rVV10 is usually too narrow, unless the bands are inverted, so it needn't be nearer the real one than the gap without."], "structure": {"cell": {"a": 14.898, "b": 17.192, "c": 11.474, "beta": 115.62}, "sites": [["Bi", "4i", 0.1035, 0, 0.8066], ["Sb", "4i", 0.3949, 0, 0.1879], ["Sb", "8j", 0.1004, 0.2498, 0.8055], ["Sb", "8j", 0.146, 0.375, 0.1919], ["Sb", "8j", 0.1477, 0.1257, 0.1908], ["Te", "2a", 0, 0, 0], ["Te", "2b", 0, 0.5, 0], ["Te", "4g", 0, 0.2499, 0], ["Te", "4i", 0.2198, 0, 0.6411], ["Te", "4i", 0.2852, 0, 0.3531], ["Te", "8j", 0.0341, 0.3754, 0.3547], ["Te", "8j", 0.0393, 0.1284, 0.3591], ["Te", "8j", 0.215, 0.2503, 0.6455], ["Te", "8j", 0.2491, 0.3741, -0.0004]], "relaxed_in": "r²SCAN+rVV10", "starting_structure": "an ordered model of a disordered alloy, made by putting other elements into a structure from the Materials Project or the Crystallography Open Database and relaxing it with the learned potential PET-OMat"}, "values": {"mean_charges_e": {"Bi": 0.76, "Sb": 0.6, "Te": -0.41}, "charges_of_unlike_sites_e": {"Te1": -0.56, "Te2": -0.5, "Te3": -0.5, "Te4": -0.38, "Te5": -0.35, "Te6": -0.35, "Te7": -0.38, "Te8": -0.34, "Te9": -0.53}, "mean_basin_volumes_Å3": {"Bi": 26.9, "Sb": 25.8, "Te": 37.9}}, "ground_state": {"method": "r²SCAN+rVV10", "program": "our DFT code", "energy_above_hull_meV_per_atom": 0, "magnetic_order": "none"}, "run_times": {"this_property": ["Our DFT code, r²SCAN+rVV10 single point with Bader charges (40 atoms, 36 k-points): 71 s on 16 vCPUs (AMD EPYC)."]}}